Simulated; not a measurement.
{"formula": "ZrMoCr4", "space_group": "F-43m", "property": "optical response and colour of a metal", "method": {"name": "r²SCAN", "program": "dft", "known_error": "In our tests on 21 metals, its reflectance near 633 nm missed the measured one by 4 percentage points in the median, but by 19 to 28 in copper, TiN and AuAl₂, and in an earlier test by 38 in VN."}, "notes": ["The spectrum is that of independent particles, without local fields or spin–orbit coupling. The free electrons' damping isn't calculated, but taken as 0.1 eV. The transitions between bands are smeared by 0.1 eV, and their lifetimes, which would smooth peaks and dips, are left out.", "A reflectance is a flat surface's at normal incidence, and the colour is that of its mirror reflection in daylight. They and ε are means over polarisations. The film is free-standing and has that mean ε, and the sunlight is AM1.5G. The sphere is far smaller than the wavelength, and a value for a range is a mean over photon energy.", "These are the figures of the magnetic order that is given, and can change much with that order. The plasma energy and colour can be far off if the moments are false. Its magnetic order, with its orbitals, has less symmetry than the structure, and so adds to any difference between polarisations. Domains, or warmth, would average that part out.", "The lowest plasmon is taken as the first energy at which ε₁ rises through zero with an ε₂ under 2, or under 5 if that zero is sharp. The strongest peak of energy loss can lie far higher. Over 8 eV ε₁ often grazes zero, so the plasmon can be many eV wide, and another zero could have counted. Its energy hasn't been tested against measurement.", "The remaining notes are on the crystal's structure and ground state.", "r²SCAN puts the magnetic metals Cr, Fe and Co too low in energy beside many of their compounds, so one that has been made can seem unstable, most of all where that element is among its competing phases.", "r²SCAN can give a metal moments that are too large, or that the real one lacks, and can choose the wrong order."], "caution": "The crystal's structure or ground state is in some doubt; see the notes after the results.", "values": {"unscreened_plasma_energy_of_free_electrons_eV": 2.88, "lowest_plasmon_eV": 10.49, "interband_onset_eV": null, "reflectance_percent": {"450 nm": 63, "550 nm": 64, "633 nm": 64, "650 nm": 64}, "permittivity_at_633_nm": {"ε1": 3.1, "ε2": 43}, "interband_ε2": {"0.5 eV": 79, "0.75 eV": 47, "1 eV": 37, "1.25 eV": 42, "1.5 eV": 47, "2 eV": 42, "3 eV": 24, "5 eV": 13}, "colour_CIELAB": {"L*": 84, "a*": 0, "b*": 1, "C*": 1}, "sunlight_absorbed_by_an_opaque_piece_percent": 37, "daylight_through_a_10_nm_film_percent": 10, "width_of_hyperbolic_range_eV": null, "absorption_of_a_small_sphere_in_water_um2_per_um3": {"400 to 700 nm": 8.1, "700 to 1350 nm": 2.5}, "mean_interband_ε2_from_800_to_2500_nm": 47}, "structure": {"cell": {"a": 6.97}, "sites": [["Zr", "4a", 0, 0, 0], ["Mo", "4c", 0.25, 0.25, 0.25], ["Cr", "16e", 0.6246, 0.6246, 0.6246]], "relaxed_in": "r²SCAN", "starting_structure": "a calculated one from the Alexandria database"}, "ground_state": {"method": "r²SCAN", "program": "dft", "energy_above_hull_meV_per_atom": 277, "magnetic_order": "antiferromagnetic", "kind_of_order_is_decided_in_this_method": false}, "notes_on_the_results": {"notes": ["The free electrons' plasma energy is 2.88 eV (2.9 along c, 2.9 along b and 2.8 along a). The mean ε₁ first rises through zero at 0.62 eV, but with an ε₂ of 66 that is too damped to count as a plasmon. The lowest zero that is sharp, or has little loss, is the plasmon at 10.49 eV.", "Up to 8 eV, the mean ε₂ of the transitions between bands has a local peak of 48 at 1.6 eV. It is already over 1 at 0.3 eV, the lowest energy that is looked at, so no onset is given. A clear window, in which it stays under 1 just above the plasmon, is looked for only where the plasmon lies under 5 eV.", "At 633 nm, depending on the polarisation, the reflectance runs from 63 to 66%, a contrast of 3 points.", "The absorption of a small sphere of it in water has no strong, clear peak between 0.5 and 5 eV, but rises to 39 μm² per μm³ by 5 eV. The sphere's plasmon needs ε₁ near −3.5 and a small ε₂.", "From 0.49 eV to 0.84 eV, ε₁ is negative for one polarisation and positive for another, and that is the widest of several such stretches. But to count as hyperbolic it has to be larger in size than ε₂ in both, and no such range is 0.05 eV wide. Within that stretch it comes nearest at 0.72 eV, where ε is −11 + 60i along c and 10 + 46i along b.", "The order of its spins splits polarisations that the structure makes alike, so its contrast between polarisations and any hyperbolic range may owe something to that order, and aren't given as values.", "The remaining notes are on the crystal's structure and ground state.", "The magnetic order is undecided, since the lowest states are too close to rank with confidence.", "In its magnetic order, a distortion strains the crystal by up to 1.1%, which is averaged out in the structure that is given."]}, "run_times": {"this_property": ["r²SCAN single point with independent-particle optics (12 atoms, 500 k-points, 197 bands, k·p interpolation between the k-points, spin-polarised): 3.0 min on 16 vCPUs (Intel Xeon)."]}}